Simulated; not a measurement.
{"formula": "Sc2SnTe4", "space_group": "C2/m", "property": "infrared spectrum", "method": {"name": "r²SCAN+rVV10, from the harmonic vibrations at Γ and the Born charges, with the response to a field in r²SCAN", "program": "dft", "known_error": "In our tests of r²SCAN on 200 measured infrared and Raman lines of 41 crystals, half of the frequencies were within 1.6% and nine in ten within 7%, soft ones worst, but no intensity was compared with a measurement."}, "notes": ["By symmetry, the optical modes are 6Ag + 3Bg, seen in Raman spectra alone; and 3Au + 6Bu, seen in infrared spectra alone.", "Only a few kinds of bond are examined in naming a mode's motion, so it may also stretch others.", "The lines are at their harmonic, transverse frequencies. Stability away from Γ wasn't calculated. Intensities are areas, averaged over directions and for a mole of the formula as it's written. A relative one has the largest as 100, and is null where symmetry forbids the line. Brackets give the direction of the field that is absorbed. Only the main shares of the kinetic energy are given."], "caution": "Some of these results are doubtful; see the notes after them.", "values": {"infrared_active_lines": 9, "strongest_line_cm-1": null}, "structure": {"cell": {"a": 16.125, "b": 4.199, "c": 7.226, "beta": 114.55}, "sites": [["Sc", "4i", 0.259, 0, 0.278], ["Sn", "2a", 0, 0, 0], ["Te", "4i", 0.129, 0, 0.4681], ["Te", "4i", 0.3565, 0, 0.0145]], "relaxed_in": "r²SCAN+rVV10", "starting_structure": "a calculated one from the Alexandria database"}, "ground_state": {"method": "r²SCAN+rVV10", "program": "dft", "energy_above_hull_meV_per_atom": 44, "magnetic_order": "none"}, "notes_on_the_results": {"notes": ["In r²SCAN+rVV10 the gap is only 0.09 eV, under our limit of 0.1 eV, below which the response to a field may not be converged. So the spectrum's numbers are only as calculated, and none but the number of lines counts as a value.", "The second strongest line, at 174 cm⁻¹, is 97% as strong as the strongest, so a small error could make them change places.", "The Born charges, as means over directions and each element's atoms, are 3.94 for Sc, 4.82 for Sn and −3.18 for Te. A line's dipole needn't follow from the mean Born charges, since their principal values run from 2.90 to 4.58 for Sc, from 2.69 to 7.34 for Sn and from −4.43 to −1.53 for Te.", "The highest longitudinal wave lies at 256 cm⁻¹.", "Spin–orbit coupling closes the gap in r²SCAN+rVV10, so these values, which leave it out, may be far off.", "The remaining notes are on the crystal's structure and ground state.", "In r²SCAN+rVV10, a gap as narrow as this crystal's is often half the real one, or less."]}, "run_times": {"this_property": ["r²SCAN+rVV10 finite-difference Γ-point phonons with their ground state (7 atoms, 200 k-points): 8 s on one H100 GPU.", "r²SCAN DFPT permittivity and Born charges with their ground state (7 atoms, 200 k-points, 945-point k-mesh for the density and further k-points of its own for the field's response): 7 s on one H100 GPU.", "Together these used 15 s of an H100."]}}